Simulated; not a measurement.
{"formula": "Sr3AsI3", "space_group": "P2_1/m", "property": "electric field gradients and quadrupole couplings", "method": {"name": "r²SCAN+rVV10", "program": "dft", "known_error": "In our tests on 74 crystals, 83 quadrupole couplings of various elements lay typically 10% from the measured ones, and within 25% four times in five, though small ones can be far off."}, "notes": ["The gradients are for atoms at rest. Vzz is the tensor's principal value of largest size. A coupling is the size of eQVzz/h, for the isotope's tabulated quadrupole moment Q (Stone, IAEA, INDC(NDS)-0833, 2021). A site's number counts its element's sites in the structure's order.", "Spin–orbit coupling is left out, which can move the gradients at and beside I. In our tests it moved some heavy elements' by next to nothing, and Bi's in Bi₂Se₃ by over half.", "The remaining notes are on the crystal's structure and ground state.", "The gap in r²SCAN+rVV10 is typically 20 to 30% too narrow, by our tests."], "caution": "The crystal's structure or ground state is in some doubt; see the notes after the results.", "structure": {"cell": {"a": 9.245, "b": 4.618, "c": 12.942, "beta": 92.39}, "sites": [["Sr", "2e", 0.0939, 0.25, 0.3881], ["Sr", "2e", 0.1388, 0.25, 0.8639], ["Sr", "2e", 0.651, 0.25, 0.3674], ["As", "2e", 0.1305, 0.25, 0.628], ["I", "2e", 0.1219, 0.25, 0.1249], ["I", "2e", 0.6126, 0.25, 0.1147], ["I", "2e", 0.6256, 0.25, 0.628]], "relaxed_in": "r²SCAN+rVV10", "starting_structure": "a calculated one from the Alexandria database"}, "values": {"sites": {"Sr1": {"Vzz_1e21_V_per_m2": 2.42, "asymmetry": 0.21, "isotope": "87Sr", "quadrupole_coupling_size_MHz": 17.8, "highest_NQR_line_MHz": 2.96}, "Sr2": {"Vzz_1e21_V_per_m2": -2.7, "asymmetry": 0.12, "isotope": "87Sr", "quadrupole_coupling_size_MHz": 19.9, "highest_NQR_line_MHz": 3.32}, "Sr3": {"Vzz_1e21_V_per_m2": -2.86, "asymmetry": 0.78, "isotope": "87Sr", "quadrupole_coupling_size_MHz": 21.1, "highest_NQR_line_MHz": 3.34}, "As": {"Vzz_1e21_V_per_m2": 1.72, "asymmetry": 0.12, "isotope": "75As", "quadrupole_coupling_size_MHz": 12.9, "highest_NQR_line_MHz": 6.48}, "I1": {"Vzz_1e21_V_per_m2": 6.08, "asymmetry": 0.16, "Vzz_axis": "towards a neighbouring Sr", "isotope": "127I", "quadrupole_coupling_size_MHz": 101, "highest_NQR_line_MHz": 30.2}, "I2": {"Vzz_1e21_V_per_m2": 2.25, "asymmetry": 0.0, "Vzz_axis": "along a", "isotope": "127I", "quadrupole_coupling_size_MHz": 37.4, "highest_NQR_line_MHz": 11.2}, "I3": {"Vzz_1e21_V_per_m2": -6.76, "asymmetry": 0.22, "Vzz_axis": "towards a neighbouring Sr", "isotope": "127I", "quadrupole_coupling_size_MHz": 112, "highest_NQR_line_MHz": 33.4}}}, "ground_state": {"method": "r²SCAN+rVV10", "program": "dft", "energy_above_hull_meV_per_atom": 13, "magnetic_order": "none"}, "notes_on_the_results": {"notes": ["By Löwdin's projections, I1's p orbital along the axis of Vzz holds 1.75 electrons, and the two across it 1.79 each on average; I2's p orbital along the axis of Vzz holds 1.78 electrons, and the two across it 1.78 each on average; I3's p orbital along the axis of Vzz holds 1.80 electrons, and the two across it 1.76 each on average. These counts move charge from anions to cations, so they compare only between sites with like neighbours, and to about 0.03 electron. In our tests an imbalance of under 0.2 electron followed the gradient poorly.", "The remaining notes are on the crystal's structure and ground state.", "The crystal lies 13 meV per atom above another structure of this formula, one built by analogy with a form of Ca₃PI₃, in space group I4_132."]}, "run_times": {"this_property": ["r²SCAN+rVV10 single point with electric field gradients (14 atoms, 72 k-points): 15 s on 16 vCPUs (Intel Xeon).", "r²SCAN+rVV10 single point (14 atoms, 72 k-points): 31 s on 16 vCPUs (Intel Xeon).", "Together these used 12 vCPU-minutes."]}}